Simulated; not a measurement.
{"formula": "MgNiFe4O8", "space_group": "R3m", "property": "orbital make-up of the electronic states", "method": {"name": "r²SCAN+U (U = 2.4 eV on Ni and 2.5 eV on Fe), with Löwdin's projections of the states", "program": "our DFT code", "known_error": "In our tests on eleven compounds of Cr to Ni, VASP's U, which acts on other orbitals than our DFT code's, gave the d states 1 to 9 points more of the valence edge, in one made the lowest empty state another band's, and moved the d states' centre up by up to 0.4 eV and the anion's p down by up to 0.6 in the five where those were compared, while another choice of orbitals often changes a share by 10 to 60% of itself."}, "notes": ["Our DFT code projects the states on free atoms' orbitals, made orthogonal by Löwdin's method, and our own script averages over energy, so counts and shares are approximate.", "A shell's centre is the mean energy of the middle 80% of its filled states, over all its element's atoms, and its marks are the means around their 10% and 90% points. Its count includes its share of the bonds, so a formally empty shell has one too.", "What a shell has below the lowest energy that is counted, as in the 2s bands of N, O and F, is left out, so its count can be short.", "Energies are from the valence-band top, and states are counted down to −12 eV. A shell may have gaps between its marks, so its centre is a mean and needn't be a level. Weight in a distant band can pull a mark far out, and the centre too.", "The U lowers the filled states of the shell that it acts on and raises the empty ones, so these figures depend on its size.", "The shares of the highest filled and the lowest empty state are means over any states that are degenerate with them. Those within 0.3 eV can differ, since a flatter band nearby can outweigh that state.", "The rest of the states lies in shells that aren't named, such as most elements' outer s, or in no orbital, as between the atoms. Most metals' empty p shells aren't projected on, so their neighbours' counts and shares take in part of that weight.", "The remaining notes are on the crystal's structure and ground state.", "In our tests on oxides, the gap in r²SCAN with a U missed measured ones by 0.5 eV on average, and was about as often too wide as too narrow.", "r²SCAN+U can choose the wrong magnetic order, or give one to a crystal that really has none."], "caution": "The crystal's structure or ground state is in some doubt; see the notes after the results.", "structure": {"cell": {"a": 5.962, "c": 14.508}, "sites": [["Mg", "3a", 0, 0, 0], ["Ni", "3a", 0, 0, 0.376], ["Fe", "3a", 0, 0, 0.7546], ["Fe", "9b", 0.1641, 0.8359, 0.2114], ["O", "3a", 0, 0, 0.1354], ["O", "3a", 0, 0, 0.6218], ["O", "9b", 0.1596, 0.8404, 0.4646], ["O", "9b", 0.178, 0.822, 0.9545]], "relaxed_in": "r²SCAN+U (U = 2.4 eV on Ni and 2.5 eV on Fe)", "starting_structure": "a calculated one from the Materials Project"}, "values": {"filled_shells": {"Ni 3d": {"electrons_per_atom": 8.2, "centre_eV": -2.57, "lower_mark_eV": -5.1, "upper_mark_eV": -0.9}, "Fe 3d": {"electrons_per_atom": 5.7, "centre_eV": -5.98, "lower_mark_eV": -7.4, "upper_mark_eV": -2.2}, "O 2p": {"electrons_per_atom": 5.2, "centre_eV": -3.19, "lower_mark_eV": -6.1, "upper_mark_eV": -0.9}}, "shares_within_0.3_eV_of_the_valence_band_top_percent": {"O 2p": 76, "Ni 3d": 12, "Fe 3d": 11, "the rest": 1}, "shares_within_0.3_eV_of_the_conduction_band_bottom_percent": {"Fe 3d": 92, "O 2p": 5, "Ni 3d": 1, "the rest": 2}, "shares_of_the_highest_filled_state_percent": {"O 2p": 81, "Fe 3d": 18, "the rest": 1}, "shares_of_the_lowest_empty_state_percent": {"Fe 3d": 94, "Ni 3d": 2, "O 2p": 2, "the rest": 2}, "other_spins_edge_below_the_valence_band_top_eV": 0.77, "other_spins_edge_above_the_conduction_band_bottom_eV": 0.45, "top_and_bottom_have_opposite_spins": true}, "ground_state": {"method": "r²SCAN+U", "program": "our DFT code", "energy_above_hull_meV_per_atom": 32, "magnetic_order": "ferrimagnetic"}, "notes_on_the_results": {"notes": ["The remaining notes are on the crystal's structure and ground state.", "Another structure of this formula, one from the Materials Project in space group C2/m, lies 32 meV per atom below the crystal."]}, "run_times": {"this_property": ["Our DFT code, r²SCAN+U single point with density of states (14 atoms, 5×5×5 k-mesh, 12×12×12 k-mesh for the density of states, spin-polarised): 49 s on 16 vCPUs (AMD EPYC)."]}}